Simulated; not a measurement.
{"formula": "SnGeSe2", "space_group": "Pmc2_1", "property": "lattice thermal conductivity", "of": {"temperature_K": 300}, "method": {"name": "the phonons' Boltzmann equation with three-phonon, four-phonon and isotope scattering, and wave-like tunnelling between branches, on forces from r²SCAN+rVV10", "program": "The DFT code, phono3py 4.13 and FourPhonon 1.3, with our own scripts for the force constants", "known_error": "In our test of r²SCAN+rVV10 near 300 K on 14 crystals of layers or chains, and none of molecules, it was typically a factor of 1.4 from the measured value, and mostly too high."}, "notes": ["Sn and Ge are ordered here on sites with like surroundings, over which a real sample may mix them at random. The conductivity is the ordered model's. Scattering by disorder is left out, so the disordered alloy's may be several times lower, above all where it mixes unlike masses.", "The conductivity is a mean over directions, for the perfect lattice as it is at 0 K, whether or not that survives to this temperature.", "The force constants were fitted to the forces in 178 randomly displaced supercells, with Born charges found by perturbation theory with r²SCAN.", "Across weak bonds the value is the least sure: in three layered crystals, other random supercells moved it by 11 to 24%, and the ratio of the best direction to the worst by up to 37%.", "The strongest bonds set the cubic forces' share, which says little of a loosely held atom.", "The carriers' medians are weighted by the heat that each mode carries, and that of the free path needn't be the product of the other two. These medians follow whichever modes still carry the heat, so more scattering can raise them.", "The carriers' speed along a direction is only its part that way, and the figures that name no direction are of the mean.", "Branches are counted from the lowest at each wavevector.", "The phonons' mesh has 1,275 wavevectors, and a listed mode's share of the heat is that of all its equivalent wavevectors together. The modes nearest Γ also stand for the longer waves that the mesh misses, so their shares, and those of the lowest frequencies, depend on the mesh.", "Tunnelling between branches is in the conductivity, and is left out of the shares of the heat and of the medians.", "An element's sites are numbered in the order in which the structure lists them.", "Wavevectors q are in the reciprocal axes of the conventional cell.", "The values leave out spin–orbit coupling."], "caution": "The crystal's structure or ground state is in some doubt; see the notes after the results.", "structure": {"cell": {"a": 3.951, "b": 4.58, "c": 11.187}, "sites": [["Sn", "2a", 0, 0.1354, 0], ["Ge", "2b", 0.5, 0.3762, 0.2366], ["Se", "2a", 0, 0.261, 0.7542], ["Se", "2b", 0.5, 0.2692, 0.4585]], "relaxed_in": "r²SCAN+rVV10", "starting_structure": "a calculated one from the Materials Project"}, "values": {"conductivity_W_per_m_K": 2.0, "conductivity_by_axis_W_per_m_K": {"a": 3.4, "b": 1.5, "c": 1.0}, "isotopically_pure_conductivity_W_per_m_K": 2.0, "conductivity_in_100_nm_grains_W_per_m_K": 1.5, "conductivity_by_axis_within_one_100_nm_grain_W_per_m_K": {"a": 2.8, "b": 1.1, "c": 0.74}, "frequency_below_which_heat_is_carried_in_100_nm_grains_cm-1": {"50%": 50, "90%": 139}, "percent_of_heat_by_the_lowest_three_branches_in_100_nm_grains": 44, "lattice_thermal_diffusivity_mm2_per_s": 1.2, "isochoric_heat_capacity_MJ_per_m3_K": 1.58, "heat_carriers": {"median_free_path_nm": 14, "median_speed_km_per_s": 1.5, "median_lifetime_ps": 9.1, "percent_of_heat_capacity_that_carries_half_the_heat": 2.3}, "heat_carriers_along_the_best_direction": {"median_speed_km_per_s": 1.2, "median_lifetime_ps": 8.1, "percent_of_heat_capacity_that_carries_half_the_heat": 2.8}, "heat_carriers_along_the_worst_direction": {"median_speed_km_per_s": 1.3, "median_lifetime_ps": 19, "percent_of_heat_capacity_that_carries_half_the_heat": 0.27}, "frequency_below_which_heat_is_carried_cm-1": {"50%": 40, "90%": 97}, "percent_of_heat_by_frequency_cm-1": {"0 to 20": 21, "20 to 40": 30, "40 to 60": 20, "60 to 80": 13, "80 to 100": 8, "100 to 120": 1, "120 to 140": 0, "140 to 160": 2, "160 to 180": 3, "over 180": 3}, "percent_of_heat_by_branch": {"1": 18, "2": 18, "3": 18, "4": 6, "5": 9, "6": 5, "7 to 24": 26}, "modes_that_carry_the_most_heat": [{"branch": 3, "at": "q = (1/17, 0, 0)", "equivalent_wavevectors": 2, "frequency_cm-1": 18, "speed_km_per_s": 3.6, "lifetime_ps": 54, "percent_of_heat": 2.0}, {"branch": 3, "at": "q = (1/17, 1/15, 1/5)", "equivalent_wavevectors": 8, "frequency_cm-1": 30, "speed_km_per_s": 3.1, "lifetime_ps": 20, "percent_of_heat": 1.9}, {"branch": 3, "at": "q = (1/17, 0, 1/5)", "equivalent_wavevectors": 4, "frequency_cm-1": 24, "speed_km_per_s": 2.9, "lifetime_ps": 32, "percent_of_heat": 1.6}, {"branch": 3, "at": "q = (0, 1/15, 0)", "equivalent_wavevectors": 2, "frequency_cm-1": 12, "speed_km_per_s": 2.5, "lifetime_ps": 84, "percent_of_heat": 1.5}, {"branch": 3, "at": "q = (1/17, 1/15, 0)", "equivalent_wavevectors": 4, "frequency_cm-1": 26, "speed_km_per_s": 3.7, "lifetime_ps": 21, "percent_of_heat": 1.4}, {"branch": 3, "at": "q = (0, 0, 1/5)", "equivalent_wavevectors": 2, "frequency_cm-1": 19, "speed_km_per_s": 3.0, "lifetime_ps": 42, "percent_of_heat": 1.4}, {"branch": 3, "at": "q = (0, 1/15, 1/5)", "equivalent_wavevectors": 4, "frequency_cm-1": 23, "speed_km_per_s": 2.8, "lifetime_ps": 30, "percent_of_heat": 1.4}, {"branch": 2, "at": "q = (1/17, 0, 0)", "equivalent_wavevectors": 2, "frequency_cm-1": 13, "speed_km_per_s": 2.6, "lifetime_ps": 66, "percent_of_heat": 1.3}], "heat_capacity_weighted_anharmonic_linewidth_percent_of_frequency": 1.8, "cubic_forces_at_classical_thermal_displacements_percent_of_harmonic": 21, "four_phonon_percent_of_heat_carrying_phonons_scattering": 13, "tunnelling_percent_of_conductivity": 4}, "ground_state": {"method": "r²SCAN+rVV10", "program": "dft", "energy_above_hull_meV_per_atom": 21, "magnetic_order": "none"}, "notes_on_the_results": {"notes": ["The conductivity would be 17% higher without four-phonon scattering, and 2% lower in the relaxation-time approximation.", "Our own correction for the longest sound waves, which phono3py's mesh samples poorly, gives 9% of the conductivity.", "The grains' walls are taken to scatter every phonon. The conductivity in grains includes 0.08 W/(m K) of tunnelling, which was calculated again with the walls' scattering added to the modes' widths. The values by axis within one grain include tunnelling.", "Tunnelling isn't calculated again for the mean values without four-phonon scattering and with one isotope of each element, but is held at 0.08 W/(m K).", "By the fitted force constants, the lowest optical mode at Γ is 35 cm⁻¹, moving the atoms mostly along a, with 44% of its kinetic energy on Sn, 39% on Se (23% on Se2 and 16% on Se1) and 16% on Ge; and the lowest mode of the waves that double the cell, at q = (0, 0, 1/2), is 25 cm⁻¹, moving the atoms mostly along a, with 43% of its kinetic energy on Se (23% on Se2 and 20% on Se1), 38% on Sn and 19% on Ge. Under 40 cm⁻¹ the fit can be off by tens of cm⁻¹, and can hide a weak instability. A mode can be low because its atoms are heavy, so these shares needn't show which atom is held most loosely.", "A separate calculation of its harmonic spectrum, by frozen waves, found no imaginary mode at its own wavevectors.", "The remaining notes are on the crystal's structure and ground state.", "At its size, the gap in r²SCAN+rVV10 is typically 20 to 40% too narrow, by our tests, and can be under half the real one."]}, "run_times": {"this_property": ["Drawing of randomly displaced supercells: 1 s on 4 vCPUs (AMD EPYC).", "r²SCAN+rVV10 single point, 182 runs: from 14 s (24 atoms, 12 k-points) to 5.9 min (40 atoms, 18 k-points) on 4 vCPUs, summing to 3.6 h.", "r²SCAN DFPT permittivity and Born charges with their ground state (8 atoms, 120 k-points, 360-point k-mesh for the density and further k-points of its own for the field's response): 7.8 min on 4 vCPUs (Intel Xeon 6975P-C).", "phono3py and FourPhonon, phonon Boltzmann transport with three-phonon scattering and randomly sampled four-phonon processes, after a fit of force constants to given forces (8 atoms, 1,275 three-phonon q-points): 3.7 min on 16 vCPUs (AMD EPYC).", "Together these used 16 vCPU-hours."]}}